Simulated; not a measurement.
{"formula": "LaCu2Sb2", "space_group": "Cmcm", "property": "plasma frequency and Fermi velocity", "method": {"name": "r²SCAN", "program": "The DFT code and BoltzTraP2 26.3.1", "known_error": "In our tests on 28 metals, its plasma frequencies missed the measured ones by 13% in the median and were mostly too high, most of all in the magnets Fe and FeSn, at 1.7 and 2.6 times the measured."}, "notes": ["BoltzTraP2 interpolated the bands from 2985 irreducible k-points. The sums over the Fermi surface are at 300 K, without spin–orbit coupling. The plasma frequency is Drude's, unscreened. All electrons are taken to have one mean free path λ, which isn't calculated. Correlations that make electrons heavier are left out."], "structure": {"cell": {"a": 4.383, "b": 23.453, "c": 4.365}, "sites": [["La", "4c", 0, 0.1392, 0.25], ["Cu", "4c", 0, 0.5268, 0.25], ["Cu", "4c", 0, 0.9739, 0.25], ["Sb", "4c", 0, 0.4089, 0.25], ["Sb", "4c", 0, 0.7501, 0.25]], "relaxed_in": "r²SCAN", "starting_structure": "a calculated one from the Alexandria database"}, "values": {"plasma_frequency_eV": 4.0, "rms_fermi_velocity_1e5_m_per_s": 7.43, "resistivity_times_mean_free_path_1e-16_ohm_m2": 25.5, "lowest_plasma_frequency_eV": 1.35, "highest_plasma_frequency_eV": 4.92, "resistivity_times_mean_free_path_along_best_axis_1e-16_ohm_m2": 17.8, "resistivity_times_mean_free_path_along_worst_axis_1e-16_ohm_m2": 153}, "ground_state": {"method": "r²SCAN", "program": "dft", "energy_above_hull_meV_per_atom": 53, "magnetic_order": "none"}, "notes_on_the_results": {"notes": ["The plasma frequency is 4.92 eV along c, 4.69 along a and 1.35 along b, with a root mean square of 4.00. On their own k-mesh, these sums have 0.25 states per eV and atom at the Fermi level.", "The resistivity times λ is 17.8 × 10⁻¹⁶ Ω m² along c, 18.2 along a and 153 along b, with a harmonic mean of 25.5."]}, "run_times": {"this_property": ["r²SCAN single point with band energies, 11 runs (10 atoms, 243 k-points): from 10 s (bands at 75 k-points) to 40 s (bands at 1,076 k-points) on 16 vCPUs, summing to 4.3 min.", "BoltzTraP2, band interpolation and Boltzmann transport, 5 runs (10 atoms): from 5 s (5 bands, 162 irreducible k-points) to 77 s (6 bands, 2,985 irreducible k-points) on 4 vCPUs (AMD EPYC), summing to 1.8 min.", "Together these used 77 vCPU-minutes."]}}